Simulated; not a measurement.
{"formula": "CaScNi2Ge2", "space_group": "P-3m1", "property": "electric field gradients and quadrupole couplings", "method": {"name": "r²SCAN", "program": "our DFT code", "known_error": "In our tests on 74 crystals, 83 quadrupole couplings of various elements lay typically 10% from the measured ones, and within 25% four times in five, though small ones can be far off."}, "notes": ["The gradients are for atoms at rest. Vzz is the tensor's principal value of largest size. A coupling is the size of eQVzz/h, for the isotope's tabulated quadrupole moment Q (Stone, IAEA, INDC(NDS)-0833, 2021).", "The gradient at Ni is less sure than the known error says. In our repeats of gradients over 0.3 × 10²¹ V/m² that passed our other checks, our DFT code's and VASP's sizes differed by over a quarter at 17 of 48 sites of Ni and 12 of 44 of Ir, against 4% of all others."], "caution": "Some of these results are doubtful; see the notes after them.", "values": {"sites": {"Ca": {"Vzz_1e21_V_per_m2": -1.65, "asymmetry": 0.0, "isotope": "43Ca", "quadrupole_coupling_size_MHz": 1.62, "highest_NQR_line_MHz": 0.348}, "Sc": {"Vzz_1e21_V_per_m2": 1.95, "asymmetry": 0.0, "Vzz_axis": "along c", "isotope": "45Sc", "quadrupole_coupling_size_MHz": 10.4, "highest_NQR_line_MHz": 2.23}, "Ni": {"Vzz_1e21_V_per_m2": 4.38, "asymmetry": 0.0, "isotope": "61Ni", "quadrupole_coupling_size_MHz": 17.2, "highest_NQR_line_MHz": 8.59}, "Ge": {"Vzz_1e21_V_per_m2": 12.7, "asymmetry": 0.0, "isotope": "73Ge", "quadrupole_coupling_size_MHz": 60.4, "highest_NQR_line_MHz": 10.1}}}, "structure": {"cell": {"a": 4.175, "c": 6.93}, "sites": [["Ca", "1a", 0, 0, 0], ["Sc", "1b", 0, 0, 0.5], ["Ni", "2d", "1/3", "2/3", 0.3209], ["Ge", "2d", "1/3", "2/3", 0.7065]], "relaxed_in": "r²SCAN", "starting_structure": "a guess, made by putting other elements into another crystal's structure, and relaxing or resizing it with learned potentials"}, "ground_state": {"method": "r²SCAN", "program": "our DFT code", "energy_above_hull_meV_per_atom": 0, "magnetic_order": "none"}, "notes_on_the_results": {"notes": ["At Ca, Ni and Ge, a coarser mesh of k-points may change the gradient by up to a quarter, or by 0.04 × 10²¹ V/m² where it is small."]}, "run_times": {"this_property": ["Our DFT code, r²SCAN single point with electric field gradients (6 atoms, 4,500 k-points): 18 s on 16 vCPUs (AMD EPYC).", "Our DFT code, r²SCAN single point with electric field gradients (6 atoms, 2,025 k-points): 30 s on 4 vCPUs (AMD EPYC).", "Together these used 6.8 vCPU-minutes."]}}